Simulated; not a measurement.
{"series": "RuH2(PF3)4* → RuH(PF3)4* + H*, on the clean faces of conductors", "what_changes": "the face", "about": "These values are gathered from the members' own records, and the series may have further members that aren't given here. A pair of members is compared in the methods that have both. The methods disagree on it if two put it in opposite orders, each by more than any stated margin, and it's otherwise too close to tell if one is within that margin. Signs are counted likewise. A percentage is null where the mean size is within the margin. Agreement between methods doesn't show that they're right.", "quantities": [{"quantity": "the reaction's energy, in eV", "methods_and_checks": ["Plane-wave PAW DFT. rev-vdW-DF2 made the structures and vibrations, from starts that learned potentials proposed, and r²SCAN+rVV10, optB88-vdW and RPBE are single points on those structures. optB88-vdW is close kin to rev-vdW-DF2, so their agreement shows little, and RPBE has no dispersion, so it binds large fragments too weakly. A star marks what is adsorbed. Each fragment is alone in its cell on a clean face, where a film that grows is crowded and rough. Energies are electronic, with no zero-point energy unless they say so. Against 9 binding energies of H, O and small molecules on Ru, Rh and Ir, derived from measurements, the mean absolute error was 0.33 eV (29% of the mean size) in rev-vdW-DF2, 0.49 (43%) in r²SCAN+rVV10, 0.33 (29%) in optB88-vdW and 0.29 (25%) in RPBE. In rev-vdW-DF2, all of them were too strong. RPBE's error is mostly that of NH₃ and two alkanes, which it binds too weakly or not at all. In rev-vdW-DF2, 7 differences between them of over 0.2 eV (0.61 on average) were 25% off, and 100% had the right sign. So rev-vdW-DF2 missed our pass mark (0.2 eV and 25%, with differences under 50% off and 85% right in sign). Trends between faces are barely tested. No measured case had a halogen, a precursor or a large ligand, or was on Mo or a compound. In all 26 whole reactions that were checked against tabulated enthalpies (of metal halides, carbonyls and RuO₄), all four methods put the way from the gaseous precursor to the film too far uphill, by a mean 1.6 to 1.9 eV a molecule (47% to 57% of the mean size). Their spread doesn't show this error, and how it's shared among the steps is unknown."], "members": [{"member": "CsCl-type RuSi(110)", "note": "RuH2(PF3)4* is taken as it lands from the gas, with no full bond from its Ru to the slab. A form with one may be much lower, and may be the one in which it lands on another face.", "rev-vdW-DF2": -0.16, "r²SCAN+rVV10": -0.18, "optB88-vdW": -0.15, "RPBE": -0.06}, {"member": "Ru(0001)", "note": "RuH2(PF3)4* is taken as it lands from the gas, with no full bond from its Ru to the slab. A form with one may be much lower, and may be the one in which it lands on another face. ", "rev-vdW-DF2": -2.07, "r²SCAN+rVV10": -2.5, "optB88-vdW": -1.78, "RPBE": -0.87}, {"member": "RuAl(100)", "note": "RuH2(PF3)4* is taken as it lands from the gas, with no full bond from its Ru to the slab. A form with one may be much lower, and may be the one in which it lands on another face.", "rev-vdW-DF2": -1.07, "r²SCAN+rVV10": -0.84, "optB88-vdW": -1.19, "RPBE": -0.9}, {"member": "RuAl(110)", "note": "RuH2(PF3)4* is taken as it lands from the gas, with no full bond from its Ru to the slab. A form with one may be much lower, and may be the one in which it lands on another face. RuH2(PF3)4* has a pose 0.10 eV lower in rev-vdW-DF2 that counts as broken, though its Ru–H distance is only 2.06 Å, so its energy depends on where a bond is taken to end.", "rev-vdW-DF2": -2.06, "r²SCAN+rVV10": -2.56, "optB88-vdW": -1.88, "RPBE": -1.22}]}, {"quantity": "the barrier, as the rise from the reactants to the highest of them, the top and the products, in eV"}]}